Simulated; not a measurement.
{"formula": "BaSr3O4", "space_group": "Cmmm", "property": "Seebeck coefficient against doping and temperature", "of": {"carriers": "holes"}, "method": {"name": "Boltzmann equation at a constant relaxation time, on r²SCAN's bands with spin–orbit coupling", "program": "The DFT code and BoltzTraP2 26.3.1"}, "notes": ["BoltzTraP2 interpolated the bands from 274 k-points that symmetry leaves distinct, and misses further points near the edges by about 1 meV.", "Each mass is that of one parabolic band with as many holes and the same conductivity or Seebeck coefficient.", "The values without an axis are for grains of all orientations side by side.", "While one sign of carrier conducts, the coefficient depends on how the relaxation time changes with energy, and not on its length. The second set of values has scattering in proportion to the density of states, which in doped crystals missed measurements by more, nearly always falling short, and sometimes had the wrong sign.", "Doping only moves the Fermi level in the static crystal's bands, which is crude at 10²¹ per cm³. Phonon drag and polarons are left out, and whether the crystal can be so doped or so heated isn't calculated.", "The remaining notes are on the crystal's structure and ground state.", "The gap in r²SCAN is typically 20 to 30% too narrow, by our tests."], "caution": "Some of these results are doubtful; see the notes after them.", "values": {"net_doping_per_cm3": [1e+18, 1e+19, 1e+20, 1e+21], "seebeck_coefficient_microvolt_per_K": {"300 K": [653, 457, 273, 135], "600 K": [801, 603, 407, 227], "900 K": [864, 666, 468, 276]}, "seebeck_coefficient_with_scattering_by_density_of_states_microvolt_per_K": {"300 K": [527, 331, 155, 48], "600 K": [673, 475, 282, 121], "900 K": [761, 563, 367, 187]}, "seebeck_coefficient_by_axis_microvolt_per_K": {"a": {"300 K": [648, 451, 268, 132], "600 K": [791, 593, 397, 216], "900 K": [852, 654, 457, 264]}, "b": {"300 K": [671, 474, 288, 150], "600 K": [848, 650, 454, 276], "900 K": [917, 719, 521, 327]}, "c": {"300 K": [654, 457, 274, 135], "600 K": [794, 596, 400, 218], "900 K": [853, 655, 457, 264]}}, "conductivity_over_relaxation_time_1e18_per_ohm_m_s": {"300 K": [0.016, 0.16, 1.6, 14], "600 K": [0.013, 0.13, 1.3, 12], "900 K": [0.011, 0.11, 1.1, 11]}, "conductivity_over_relaxation_time_by_axis_1e18_per_ohm_m_s": {"a": {"300 K": [0.021, 0.21, 2.0, 18], "600 K": [0.016, 0.16, 1.6, 15], "900 K": [0.013, 0.13, 1.3, 12]}, "b": {"300 K": [0.0054, 0.054, 0.55, 5.3], "600 K": [0.0057, 0.057, 0.57, 5.7], "900 K": [0.0061, 0.061, 0.61, 6.2]}, "c": {"300 K": [0.022, 0.22, 2.2, 20], "600 K": [0.018, 0.18, 1.8, 17], "900 K": [0.014, 0.14, 1.4, 14]}}, "fermi_level_below_the_valence_band_top_eV": {"300 K": [-0.12, -0.06, 0.01, 0.1], "600 K": [-0.32, -0.2, -0.08, 0.05], "900 K": [-0.56, -0.38, -0.2, -0.01]}, "conductivity_mass_in_electron_masses": {"300 K": [1.7, 1.7, 1.8, 2.0], "600 K": [2.1, 2.1, 2.2, 2.3], "900 K": [2.5, 2.5, 2.5, 2.6]}, "seebeck_mass_in_electron_masses": {"300 K": [3.4, 3.5, 3.8, 5.3], "600 K": [5.4, 5.4, 5.5, 6.0], "900 K": [5.9, 5.9, 5.9, 6.0]}, "highest_power_factor_over_relaxation_time_1e10_W_per_m_K2_s": {"300 K": 26, "600 K": 63, "900 K": 82}, "doping_at_that_power_factor_per_cm3": {"300 K": 1e+21, "600 K": 1e+21, "900 K": 1e+21}, "seebeck_coefficient_at_that_power_factor_microvolt_per_K": {"300 K": 135, "600 K": 227, "900 K": 276}, "gap_of_these_bands_eV": 3.12}, "structure": {"cell": {"a": 7.45, "b": 10.521, "c": 3.715}, "sites": [["Ba", "2a", 0, 0, 0], ["Sr", "2b", 0.5, 0, 0], ["Sr", "4f", 0.25, 0.25, 0.5], ["O", "4h", 0.261, 0, 0.5], ["O", "4i", 0, 0.255, 0]], "relaxed_in": "r²SCAN", "starting_structure": "a calculated one from the Alexandria database"}, "ground_state": {"method": "r²SCAN", "program": "dft", "energy_above_hull_meV_per_atom": 26, "magnetic_order": "none"}, "notes_on_the_results": {"notes": ["The bands have a gap of 3.12 eV, against a gap of 3.17 eV without spin–orbit coupling.", "Within 0.3 eV of their top, the valence bands have maxima at the zone-boundary point k = (0, 1, 0.5) (one valley), at the zone-boundary point k = (0, 1, 0.5) (one valley, 0.05 eV lower), at Γ (one valley, 0.11 eV lower), at Γ (one valley, 0.16 eV lower) and further off at other points. Here k is in the reciprocal axes of the conventional cell. Valleys with a barrier of under 15 meV between them count as one.", "The highest power factor is sought among the dopings of 10¹⁷ to 10²¹ per cm³ that give the coefficient the carriers' own sign, and leave the Fermi level within 0.5 eV of the gap. At 300, 600 and 900 K it is still rising at one of those limits.", "The remaining notes are on the crystal's structure and ground state.", "Learned potentials relaxed some other structures of this formula and put them higher, and DFT didn't calculate them, so one may still be lower."], "on_the_method": {"known_error": "In our only tests with gaps over 1 eV in r²SCAN, on three oxides and TiCoSb, whose gaps reach 2.2 eV, it fell short of all 14 measured coefficients, typically by a third."}}, "run_times": {"this_property": ["r²SCAN+SOC single point with band energies, 3 runs (8 atoms, 54 k-points): from 10 s (bands at 54 k-points) to 26 s (bands at 172 k-points) on 16 vCPUs (AMD EPYC), summing to 48 s.", "BoltzTraP2, band interpolation and Boltzmann transport (8 atoms, 12 bands, 274 irreducible k-points): 7 s on 4 vCPUs (Intel Xeon).", "BoltzTraP2, band interpolation and search for valleys (8 atoms, 12 bands, 274 irreducible k-points): 3 s on 4 vCPUs (Intel Xeon).", "Together these used 13 vCPU-minutes."]}}